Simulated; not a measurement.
{"formula": "MnSiO3", "space_group": "C2/c", "property": "relaxed structure and ground state", "method": {"name": "optB86b-vdW", "program": "VASP 6.6.1", "in_general": "The crystal is relaxed with density functional theory in VASP, a plane-wave PAW code, using optB86b-vdW, a nonlocal van der Waals functional, with spin. DFT starts from a learned potential's guess (PET-MAD or PET-OMat) where that lies near the starting structure, and from the starting structure too where the guess goes far. A few collinear magnetic orders are tried wherever a moment survives, and the relaxation keeps the starting symmetry unless such an order lowers it. All this is at 0 K, for perfectly ordered crystals, without zero-point energy, spin–orbit coupling or a Hubbard U. VASP gives the energies, forces and stresses, and our own optimiser moves the atoms and the cell, with the stress corrected for the finite cutoff.", "caveats": ["This functional's exchange is a GGA's, which makes a magnetic insulator's gap far too narrow, or closes it. In our test rev-vdW-DF2 gave NiCl₂ 1.0 eV, where HSE06 gave 4.2."]}, "notes": ["This functional's exchange is a GGA's, which makes a magnetic insulator's gap far too narrow, or closes it. In our test rev-vdW-DF2 gave NiCl₂ 1.0 eV, where HSE06 gave 4.2."], "structure": {"cell": {"a": 9.895, "b": 9.354, "c": 5.316, "beta": 109.27}, "sites": [["Mn", "4e", 0, 0.1097, 0.25], ["Mn", "4e", 0, 0.7557, 0.25], ["Si", "8f", 0.1992, 0.4165, 0.2367], ["O", "8f", 0.125, 0.084, 0.6553], ["O", "8f", 0.1254, 0.2631, 0.1312], ["O", "8f", 0.1445, 0.4702, 0.4831]], "relaxed_in": "optB86b-vdW", "starting_structure": "a measured one from the Crystallography Open Database", "before_relaxation": {"space_group": "P2_1/c", "cell": {"a": 9.627, "b": 9.179, "c": 5.298, "beta": 103.29}, "sites": [["Mn", "4e", 0.2465, 0.0181, 0.4757], ["Mn", "4e", 0.249, 0.6507, 0.4809], ["Si", "4e", 0.0498, 0.1646, 0.805], ["Si", "4e", 0.4569, 0.1615, 0.2431], ["O", "4e", 0.1017, 0.2106, 0.1166], ["O", "4e", 0.1226, 0.659, 0.768], ["O", "4e", 0.1294, 0.0185, 0.7544], ["O", "4e", 0.3709, 0.6587, 0.1921], ["O", "4e", 0.3794, 0.0058, 0.2156], ["O", "4e", 0.3976, 0.2367, 0.4846]]}}, "values": {"volume_Å3_per_atom": 11.61, "density_g_per_cm3": 3.75, "formation_energy_eV_per_atom": -2.326, "band_gap_eV": 1.9, "least_direct_gap_eV": 1.9, "magnetic_order": "antiferromagnetic", "net_spin_moment_μB_per_formula_unit": 0.0, "largest_atomic_spin_moment_μB": 4.07}, "measured": ["The calculation began from the structure of COD 1544671 (Tokonami et al., Mineralogical Journal 9, 424, 1979)."], "notes_on_the_results": {"notes": ["Relaxed MnSiO₃: space group C2/c, 20 atoms in the primitive cell, 11.61 Å³ per atom, 3.75 g/cm³", "The crystal began in space group P2_1/c with 40 atoms in the primitive cell, and ended within 0.03 Å of this higher symmetry.", "Neighbours: Mn1 has 6 O (2 at 2.11, 2 at 2.12 and 2 at 2.34 Å) [MnO₆ octahedron, uneven bonds, angles 79 to 100°]. Mn2 has 4 O (2 at 2.00 and 2 at 2.11 Å) [MnO₄, with angles of 89, 92, 95 and 170°]. Si has 4 O at 1.62 to 1.66 Å [SiO₄ tetrahedron, angles 107 to 115°]. O1 has 1 Si at 1.64 Å and 3 Mn (2 at 2.11 and 1 at 2.34 Å). O2 has 1 Si at 1.62 Å and 2 Mn at 2.00 and 2.12 Å. O3 has 2 Si at 1.65 and 1.66 Å (137° apart). The shortest Mn–Mn distance is 2.94 Å, Si–Si 3.08 Å and Mn–Si 3.13 Å.", "DFT ends in this structure both from the starting structure and from a learned potential's guess.", "Formation energy: −2.326 eV per atom, from antiferromagnetic γ-Mn (space group I4/mmm, not its usual form), Si (space group Fd-3m) and O₂ molecules.", "Magnetism: antiferromagnetic, with no net moment. Spins are opposed in all of the Mn1–Mn2 pairs at 2.94 Å and in all at 3.31 Å. The moments within atomic spheres, whose radii are about 0.4 of each atom's shortest bond and so grow with it, are Mn2 ±3.87, Mn1 ±4.07 μB.", "This is the lowest state found from 33 collinear starts. On the structure relaxed from parallel spins, rougher runs with fewer k-points give the states these energies in meV per Mn, by the share of pairs that are opposed: this order (all of Mn1–Mn2 at 3.05 Å, none of Mn1–Mn1 at 3.28 Å, all of Mn2–Mn2 at 4.80 Å and all at 6.35 Å), −46; all of Mn1–Mn2 at 3.05 Å, none of Mn1–Mn1 at 3.28 Å, half of Mn2–Mn2 at 4.80 Å and none at 6.35 Å, −45; all of Mn1–Mn2 at 3.05 Å, none of Mn1–Mn1 at 3.28 Å, half of Mn2–Mn2 at 4.80 Å and all at 6.35 Å, −45; parallel, 0. With each relaxed and with the full k-points, this state lies 62 meV per Mn below parallel spins. The list leaves out further states, from −45 up.", "Band gap (optB86b-vdW): 1.90 eV, direct. That is in the zone of the magnetic cell, which is twice as large as the crystal's primitive cell and folds its bands."]}, "run_times": {"this_calculation": ["The learned potential PET-OMat, first guess at the structure, which DFT may not use (40 atoms): 13 s on 4 vCPUs (Intel Xeon).", "VASP, optB86b-vdW single point, 79 runs (spin-polarised): from 2.0 min (40 atoms, 12 k-points, light settings) to 31 min (80 atoms, 16 k-points, light settings) on 32 vCPUs, summing to 7.5 h.", "The learned potential PET-OMat, finite-difference Hessian to precondition DFT's relaxation, 17 runs (40 atoms): 15 to 18 s each on 4 vCPUs (AMD EPYC), summing to 4.7 min.", "VASP, optB86b-vdW relaxation, 17 runs (40 atoms, spin-polarised): from 10 min (12 k-points, 3 steps) to 54 min (12 k-points, 17 steps) on 32 vCPUs, summing to 6.7 h.", "VASP, optB86b-vdW single point with band energies (40 atoms, 54 k-points, bands at 95 k-points, spin-polarised): 48 min on 32 vCPUs (Intel Xeon).", "Together these used 480 vCPU-hours."]}}